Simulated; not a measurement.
{"step": "CH2NH* → CH2N* + H*", "face": "Ir(111)", "about": "Part of a network of reactions for the thermal atomic layer deposition of Ir on itself. The slab was cut from the crystal at rev-vdW-DF2's lattice (a = 3.859 Å), and is 11.1 Å thick, with its lowest 67% of atoms held. In rev-vdW-DF2's tests of this slab with Cl, CO and an adatom, a finer k-mesh than the energies' moved an energy of adsorption by up to 0.02 eV (1.0%), a wider cell (where the site was the same) by 0.05 eV (2.3%), and more held layers by 0.06 eV (2.9%), where the percentages are of those energies' mean size.", "method": "Plane-wave PAW DFT in our DFT code. rev-vdW-DF2 made the structures and vibrations, from starts that learned potentials proposed, and r²SCAN+rVV10, optB88-vdW and RPBE are single points on those structures. optB88-vdW is close kin to rev-vdW-DF2, so their agreement shows little, and RPBE has no dispersion, so it binds large fragments too weakly. A star marks what is adsorbed. Each fragment is alone in its cell on a clean face, where a film that grows is crowded and rough. Energies are electronic, with no zero-point energy unless they say so. The slab is Ir96, with its lowest 64 atoms held, in a cell of 1.03 nm² by 27.5 Å, with a dipole correction. Its k-mesh is 2×2 shifted for structures and 3×3 shifted for energies, which are extrapolated from a Gaussian smearing of 0.2 eV. Each energy had a search for lower electronic states. rev-vdW-DF2's also tested for a magnet, and the other methods have spin only where it found one. Wavenumbers are with the slab held still, so by the reduced mass the stretch of a bond to one of its atoms is too low, by up to about half where that atom is much the lighter. Reactants and products are each at their lowest found, and apart, from runs that aren't among those timed here. Free molecules and solids were relaxed in rev-vdW-DF2 too, in cells and meshes of their own, and each method has one cutoff for them and the slab. Atoms count as bonded within 1.22 times the sum of their covalent radii plus 0.1 Å, and hollows of different stacking aren't told apart.", "search": "The learned potential PET-MAD began 18 scans and 40 guesses with the bonds half made, and refined the lowest, which it also tried at 24 other places. Another learned potential climbed from 32 copies of the lowest tops. DFT tried 3 of the lowest paths, and a lower one may exist. Moves between sites and conformers are taken to be faster than the step. One calculator jumped between all these structures, which is the likely cause of any warning on its trajectory's energy.", "known_errors": ["Against 15 barriers of small molecules on Ru, Rh, Ir and NiAl, derived from measurements (three are those of functionals that match molecular beams, one of them RPBE), the mean absolute error was 0.41 eV (46% of the mean size) in rev-vdW-DF2, 0.50 (55%) in r²SCAN+rVV10, 0.35 (39%) in optB88-vdW and 0.16 (18%) in RPBE. On average rev-vdW-DF2 put the 7 from the gas 0.56 eV (77%) too low, the 5 splittings on the surface 0.29 eV (31%) too low and the 3 recombinations 0.28 eV (22%) too high. In rev-vdW-DF2, 29 differences between them of over 0.2 eV (0.87 on average) were 58% off, and 86% had the right sign. So rev-vdW-DF2 missed our pass mark (0.2 eV and 25%, with differences under 50% off and 85% right in sign). RPBE met it. Trends between faces are barely tested. No measured case had a halogen, a precursor or a large ligand, or was on Mo or a silicide.", "A random 162 steps were searched again on PET-MAD alone, about three times as hard and from another seed. In rev-vdW-DF2 its top was over 0.1 eV lower (about 14% of a typical barrier) in 24, and that much higher in 11. Only 10 of the lower ones were converged saddles that lead to the products, and those were at most 0.5 eV lower.", "As a test of the program alone, VASP made r²SCAN+rVV10 single points on the same structures for 1099 steps of smaller fragments without spin. Its barriers differed from our DFT code's by a mean 0.004 eV (0.6% of their mean size), and by at most 0.03."], "outcome": "The top is a saddle that was converged on DFT's forces, with a negative curvature along its mode. DFT relaxations from its two sides gave the structures before and after it. Those could stop at 0.05 eV/Å, so either may be a shelf and no true minimum.", "top_above_the_reactants_eV": {"rev-vdW-DF2": 1.26, "r²SCAN+rVV10": 1.23, "optB88-vdW": 1.32, "RPBE": 1.31, "range": "0.09 eV, 7% of their mean size (0.09 eV without RPBE)"}, "top_above_the_free_molecule_eV": {"rev-vdW-DF2": -0.65, "r²SCAN+rVV10": -0.95, "optB88-vdW": -0.49, "RPBE": 0.31, "range": "1.26 eV, 210% of their mean size (0.46 eV without RPBE)", "signs": "differ, but only by RPBE's"}, "reaction_energy_eV": {"rev-vdW-DF2": 0.02, "r²SCAN+rVV10": -0.07, "optB88-vdW": 0.04, "RPBE": 0.05, "range": "0.12 eV, of values near zero (0.11 eV without RPBE)", "signs": "differ"}, "rates": {"about": "By transition-state theory, at kT/h over the highest in free energy of the top and the two sides, with no tunnelling, diffusion or count of equivalent paths. Where two fragments meet, a constant is per site, and is to be multiplied by both coverages. The adsorbate's atoms vibrate harmonically on a rigid slab, with imaginary modes and those under 50 cm⁻¹ raised to that, which understates the entropy of what is loosely bound.", "°C": [200, 300, 400], "forward": {"rev-vdW-DF2_zero_point_change_to_the_top_eV": -0.18, "rev-vdW-DF2_prefactor_over_the_top_at_300_°C_per_s": "1.8e+13", "log10_rate_constant_per_s": {"rev-vdW-DF2": [1.7, 3.8, 5.3], "r²SCAN+rVV10": [2.0, 4.1, 5.5], "optB88-vdW": [1.1, 3.3, 4.8], "RPBE": [1.1, 3.3, 4.9], "range": [0.9, 0.8, 0.7], "range_without_RPBE": [0.9, 0.8, 0.7]}}, "backward": {"rev-vdW-DF2_zero_point_change_to_the_top_eV": -0.04, "rev-vdW-DF2_prefactor_over_the_top_at_300_°C_per_s": "7.4e+12", "log10_rate_constant_per_s": {"rev-vdW-DF2": [0.1, 2.4, 4.0], "r²SCAN+rVV10": [-0.6, 1.8, 3.5], "optB88-vdW": [-0.3, 2.1, 3.7], "RPBE": [-0.1, 2.2, 3.8], "range": [0.7, 0.6, 0.5], "range_without_RPBE": [0.7, 0.6, 0.5]}}, "from_the_gas": {"about": "Of an ideal gas that is trapped at every collision, and then either leaves or takes this step, on 15 sites a nm².", "collisions_per_site_and_s_at_10_Pa": [15000.0, 14000.0, 13000.0], "log10_chance_per_collision": {"rev-vdW-DF2": [0.0, 0.0, -0.1], "r²SCAN+rVV10": [0.0, 0.0, 0.0], "optB88-vdW": [0.0, -0.2, -0.5], "RPBE": [-7.3, -6.8, -6.4], "range": [7.3, 6.8, 6.4], "range_without_RPBE": [0.0, 0.2, 0.5]}}}, "in_rev-vdW-DF2": {"apart": {"CH2NH*": "C to 1 Ir; N to 2 Ir", "CH2N*": "C to 1 Ir; N to 3 Ir", "H*": "H to 1 Ir"}, "along_the_path": {"before": {"eV_against_the_top_on_the_structures_mesh": -1.23, "parting_N4–H5_Å": 1.03, "bonded": "C to 1 Ir; N to 2 Ir"}, "top": {"eV_against_the_top_on_the_structures_mesh": 0.0, "parting_N4–H5_Å": 1.35, "bonded": "C to 1 Ir; N to 3 Ir; H to 1 Ir"}, "after": {"eV_against_the_top_on_the_structures_mesh": -1.08, "parting_N4–H5_Å": 2.49, "bonded": "C to 1 Ir; N to 3 Ir; H to 1 Ir"}}, "at_the_top": {"bonds_to_the_slab_Å": {"C1–Ir(s)": [2.11], "N4–Ir(s)": [2.03, 2.16, 2.19], "H5–Ir(s)": [1.72]}, "own_bonds_Å": {"C1–H2": 1.09, "C1–H3": 1.09, "C1–N4": 1.41, "N4–H5": 1.35}, "bader_charge_e": -0.33, "bader_charges_e": {"C1": 0.28, "H2": 0.07, "H3": 0.08, "N4": -0.93, "H5": 0.18}, "work_function_eV": {"clean": 5.75, "with_it": 5.11}, "d_band_centre_of_the_bonded_atoms_when_clean_eV": -2.13, "largest_move_of_a_slab_atom_Å": 0.16, "wavenumbers_cm-1": "1175i 190 240 382 427 459 614 733 953 1084 1124 1411 1763 2991 3088", "structure_Å": "C1 0.00 0.00 2.15; H2 -0.63 -0.69 2.73; H3 0.27 0.94 2.65; N4 1.05 -0.59 1.42; H5 1.19 -1.89 1.75; Ir(s) -0.52 0.21 0.12; Ir(s) 0.94 -2.30 0.10; Ir(s) 2.37 0.19 0.09"}}, "notes": ["No barrier was sought between the gas and its adsorbed state."], "run_times": ["a search for a fragment's poses with the learned potential PET-MAD (101 atoms): 220 s on 16 vCPUs (AMD EPYC).", "a search for a step's saddles with the learned potential PET-MAD (101 atoms): 541 s on 16 vCPUs (AMD EPYC).", "rev-vdW-DF2 search for a saddle and its ends in our DFT code, with the learned potential PET-MAD choosing the steps (101 atoms): 1,314 s on 16 vCPUs (AMD EPYC).", "rev-vdW-DF2 relaxation of a slab in our DFT code (96 atoms): 58 s on 16 vCPUs (AMD EPYC).", "rev-vdW-DF2 single point on a slab in our DFT code, with a search for lower electronic states, 3 runs (96 to 101 atoms): 30 to 546 s each on 16 vCPUs (AMD EPYC).", "r²SCAN+rVV10 single point on a slab in our DFT code, with a search for lower electronic states, 2 runs (96 to 101 atoms): 206 to 314 s each on 16 vCPUs (AMD EPYC).", "optB88-vdW single point on a slab in our DFT code, with a search for lower electronic states, 2 runs (96 to 101 atoms): 52 to 162 s each on 16 vCPUs (AMD EPYC).", "RPBE single point on a slab in our DFT code, with a search for lower electronic states, 2 runs (96 to 101 atoms): 39 to 73 s each on 16 vCPUs (AMD EPYC).", "searches for saddles and their ends with a learned potential, and not DFT (101 atoms): 15 s on one shared H100.", "rev-vdW-DF2 force constants of an adsorbate by finite differences in our DFT code (101 atoms): 904 s on 16 vCPUs (AMD EPYC)."]}